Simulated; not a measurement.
{"material": "Lu on diamond(111)", "family": "contacts to diamond", "design": {"semiconductor": "diamond", "face": "(111)", "contact": "Lu", "termination": null}, "name": "Lu on diamond(111)", "semiconductor": "diamond", "semiconductor_face": "(111)", "contact": "Lu", "contact_structure": "hcp", "contact_space_group": "P6_3/mmc", "spin": "none, so any magnetic order is left out", "terminating_element": null, "segregated_element": null, "method": "Periodic cells of alternating semiconductor and contact, each with two interfaces and its own orientation of the contact, which takes the strain. The learned potential PET-MAD chose each cell's endings and arrangement. Our DFT code then relaxed all but the semiconductor's middle in r²SCAN (PAW, 480 eV). A barrier joins r²SCAN's Fermi level to the bulk's HSE06 band edges through the electrostatic potential in that middle, with spin–orbit coupling in the valence edge. It and the interface energy are means of the cell's two interfaces. The interface energy is against the bulk semiconductor and the strained contact, whose strain energy is the learned potential's, at the chemical potentials given, which are in the middle of any range that is left free, and against the pure element for any added atoms. That with no reservoir has each cell at the potentials that favour it least, of those that the two crystals allow. A relaxation has settled once its forces are under 0.12 eV/Å and the next step promises under 0.03 eV, or once they are under 0.35 eV/Å and two steps have gained under 0.03 eV.", "check_against_measurements": {"summary": "This method failed its comparison with measurements on such contacts. Against published hole barriers of 38 contacts on bare or terminated diamond, it was 0.62 eV off (root mean square), and 0.31 eV too high on average. The difference between two contacts or terminations was 0.66 eV off, which ties with the 0.67 eV of predicting none. Compounds and interface energies are unchecked. That comparison came before terminated faces were made to keep their order, and a rerun of most of those cases was no better. The calculated gap is 5.30 eV, against a measured 5.47 (as quoted by Baumann and Nemanich, Journal of Applied Physics 83, 2072, 1998). So these values are this method's, and aren't known to be a real contact's.", "properties": {}}, "known_limit": "Where our DFT code holds a lanthanide's 4f shell in the core, it uses pslibrary's PAW files with an added f projector. That projector was set by agreement with VASP, so a repeat in VASP isn't wholly independent.", "notes": ["the 4f electrons of Lu are held in the core, as for a trivalent atom", "every interface is clean and at 0 K; the search lets the outer 3 to 4 Å of each crystal mix, which for a reactive metal can take up most or all of the contact, as that may be only 11 Å thick", "the search is short and can miss the lowest arrangement, and the barriers have no image lowering or band bending", "the k-mesh is shifted to leave out the zone's centre, so states at a band's very edge aren't sampled; a negative barrier means that the Fermi level lies in the band, and its size is rough", "VASP supplied the band edges' small steps from the k-mesh to the true extrema, and the spin–orbit shift"], "electron_barrier_eV": 3.98, "hole_barrier_eV": 1.31, "hse06_band_gap_eV": 5.3, "interface_energy_J_per_m2": 1.81, "interface_energy_with_no_reservoir_J_per_m2": 1.81, "values_are": "means over the cells", "cells_without_a_result": 0, "barrier_standard_error_eV": 0.1, "barrier_standard_error_is": "from the 0.14 eV by which such a contact's cells usually scatter", "chemical_potentials_against_the_elements_eV": {"C": 0.0, "Lu": 0.0}, "cells": [{"contact_face": "(0001)", "contact_strains_percent": [-5.3, -5.3], "area_angstrom2": 38.4, "formula": "C140Lu24", "electron_barrier_eV": 4.02, "hole_barrier_eV": 1.28, "interface_energy_J_per_m2": 1.78, "k_mesh": [6, 6, 1], "largest_force_eV_per_angstrom": 0.315, "relaxation_settled": true, "thickest_mixed_layer_angstrom": 0.0, "contact_atoms": 24, "contact_atoms_over_3.6_angstrom_from_the_semiconductors": 16, "structure_from_the_learned_potential": {"lattice_angstrom": [[-1.259, 6.541, 0.0], [-5.035, -4.361, 0.0], [-0.003, 2.92, 37.089]], "species": ["Lu", "Lu", "Lu", "Lu", "Lu", "Lu", "Lu", "Lu", "C", "C", "C", "C", "C", "C", "C", "C", "C", "C", "C", "C", "C", "C", "C", "C", "C", "C", "C", "C", "C", "C", "C", "C", "C", "C", "C", "C", "C", "C", "C", "C", "C", "C", "C", "C", "C", "C", "C", "C", "C", "C", "C", "C", "C", "C", "C", "C", "C", "C", "C", "C", "C", "C", "C", "C", "C", "C", "C", "C", "C", "C", "C", "C", "C", "C", "C", "C", "C", "C", "C", "C", "C", "C", "C", "C", "C", "C", "C", "C", "C", "C", "C", "C", "C", "C", "C", "C", "C", "C", "C", "C", "C", "C", "C", "C", "C", "C", "C", "C", "C", "C", "C", "C", "C", "C", "C", "C", "C", "C", "C", "C", "C", "C", "C", "C", "C", "C", "C", "C", "C", "C", "C", "C", "C", "C", "C", "C", "C", "C", "C", "C", "C", "C", "C", "C", "C", "C", "C", "C", "Lu", "Lu", "Lu", "Lu", "Lu", "Lu", "Lu", "Lu", "Lu", "Lu", "Lu", "Lu", "Lu", "Lu", "Lu", "Lu"], "cartesian_positions_angstrom": [[-5.025, 2.918, -15.429], [-4.384, -0.434, -15.352], [-2.44, 5.152, -15.348], [-1.953, 1.872, -15.352], [-3.912, 1.254, -12.568], [-2.911, -1.855, -12.565], [-0.724, 0.58, -12.565], [-1.26, 3.635, -12.404], [-2.523, -0.01, -10.581], [-5.022, 0.0, -10.526], [-1.27, 2.151, -10.527], [-2.542, 4.365, -10.527], [-3.816, -2.205, -10.497], [-3.783, 2.205, -10.495], [-6.272, 2.153, -10.497], [-2.535, -1.465, -10.055], [-1.257, 0.706, -10.056], [-3.777, 0.726, -10.055], [-2.532, 2.901, -10.04], [-5.042, -1.47, -10.034], [-1.262, 5.084, -10.036], [-5.042, 2.898, -10.021], [-2.526, -1.462, -8.472], [-1.266, 0.716, -8.473], [-3.779, 0.718, -8.472], [-5.046, -1.453, -8.458], [-2.516, 2.898, -8.465], [-1.272, 5.068, -8.459], [-5.043, 2.898, -8.456], [-1.27, -0.735, -7.964], [-3.78, -0.734, -7.962], [-2.524, 1.441, -7.966], [-5.043, 1.439, -7.962], [-5.046, -2.912, -7.96], [-3.78, 3.623, -7.958], [-1.268, 3.621, -7.949], [-1.262, -0.729, -6.419], [-5.038, 1.444, -6.42], [-3.781, -0.733, -6.417], [-2.524, 1.449, -6.42], [-5.043, -2.91, -6.417], [-3.773, 3.634, -6.417], [-1.263, 3.633, -6.409], [-2.522, -0.003, -5.91], [-3.782, 2.177, -5.912], [-6.296, 2.175, -5.911], [-3.779, -2.188, -5.911], [-2.52, 4.361, -5.901], [-5.038, -0.006, -5.902], [-1.267, 2.176, -5.904], [-2.518, 0.0, -4.37], [-3.777, -2.182, -4.371], [0.004, -0.001, -4.371], [-3.775, 2.184, -4.372], [-5.032, 0.003, -4.365], [-2.519, 4.366, -4.364], [-1.258, 2.175, -4.363], [-5.034, -1.452, -3.853], [-1.258, 5.087, -3.852], [-3.775, 0.732, -3.851], [-5.033, 2.906, -3.852], [-1.255, 0.721, -3.85], [-2.517, 2.908, -3.854], [-2.522, -1.453, -3.851], [-5.036, -1.454, -2.313], [-1.259, 5.088, -2.313], [-3.777, 0.727, -2.313], [-5.036, 2.907, -2.313], [-1.259, 0.727, -2.313], [-2.518, 2.907, -2.313], [-2.518, -1.454, -2.313], [-3.777, -0.727, -1.799], [-5.036, 1.454, -1.799], [-2.518, 1.454, -1.799], [-3.777, 3.634, -1.799], [-5.036, -2.907, -1.799], [-1.259, 3.634, -1.799], [-1.259, -0.727, -1.799], [-3.777, -0.727, -0.257], [-5.036, 1.454, -0.257], [-2.518, 1.454, -0.257], [-3.777, 3.634, -0.257], [-5.036, -2.907, -0.257], [-1.259, 3.634, -0.257], [-1.259, -0.727, -0.257], [-2.518, 0.0, 0.257], [-3.777, 2.18, 0.257], [-1.259, 2.18, 0.257], [-2.518, 4.361, 0.257], [-3.777, -2.18, 0.257], [-5.036, 0.0, 0.257], [-1.259, 6.541, 0.257], [-2.518, 0.0, 1.799], [-3.777, 2.18, 1.799], [-1.259, 2.18, 1.799], [-2.518, 4.361, 1.799], [-3.777, -2.18, 1.799], [-5.036, 0.0, 1.799], [-1.259, 6.541, 1.799], [-1.259, 0.727, 2.313], [-2.518, 2.907, 2.313], [-5.036, -1.454, 2.313], [-1.259, 5.088, 2.313], [-2.518, -1.454, 2.313], [-3.777, 0.727, 2.313], [-5.036, 2.907, 2.313], [-1.258, 0.724, 3.85], [-2.512, 2.904, 3.859], [-5.033, -1.455, 3.851], [-1.256, 5.087, 3.852], [-2.515, -1.451, 3.85], [-3.774, 0.725, 3.845], [-5.034, 2.906, 3.849], [-3.775, -0.726, 4.356], [-1.254, 3.635, 4.364], [-2.516, 1.447, 4.365], [-5.03, 1.451, 4.358], [-3.776, 3.633, 4.366], [-5.036, -2.907, 4.362], [-1.254, -0.729, 4.364], [-3.781, -0.726, 5.897], [-5.034, 1.452, 5.904], [-5.045, -2.905, 5.904], [-1.27, -0.732, 5.905], [-1.262, 3.635, 5.911], [-3.776, 3.63, 5.915], [-2.522, 1.449, 5.911], [-0.008, -0.002, 6.4], [-5.034, -0.007, 6.412], [-3.78, -2.174, 6.413], [-2.529, -0.005, 6.413], [-1.27, 2.182, 6.421], [-3.774, 2.18, 6.428], [-2.518, 4.357, 6.426], [-0.005, -0.0, 7.962], [-5.043, 0.01, 7.984], [-2.516, -0.001, 7.986], [-3.789, -2.187, 7.988], [-3.783, 2.192, 8.008], [-1.274, 2.178, 8.004], [-2.515, 4.358, 8.008], [-1.263, 0.697, 8.44], [-1.238, 5.102, 8.442], [-5.068, 2.92, 8.443], [-5.06, -1.46, 8.475], [-2.509, -1.467, 8.476], [-3.779, 0.749, 8.478], [-2.524, 2.909, 8.541], [-3.781, -0.724, 10.363], [-1.126, 1.648, 10.522], [-2.127, 4.755, 10.522], [-4.316, 2.333, 10.525], [-5.659, -0.998, 13.302], [-3.06, 1.067, 13.302], [-2.569, -2.222, 13.305], [-5.025, -4.352, 13.384], [-1.901, 4.748, 16.128], [-4.388, 2.539, 16.128], [-1.232, 1.49, 16.126], [-3.765, -0.708, 16.104], [-5.659, -1.049, 18.917], [-3.109, 1.101, 18.917], [-5.022, -4.343, 18.939], [-2.521, -2.182, 18.916]]}, "structure_relaxed_in_r2scan": {"lattice_angstrom": [[-1.259, 6.541, 0.0], [-5.035, -4.361, 0.0], [0.002, 2.889, 37.166]], "species": ["Lu", "Lu", "Lu", "Lu", "Lu", "Lu", "Lu", "Lu", "C", "C", "C", "C", "C", "C", "C", "C", "C", "C", "C", "C", "C", "C", "C", "C", "C", "C", "C", "C", "C", "C", "C", "C", "C", "C", "C", "C", "C", "C", "C", "C", "C", "C", "C", "C", "C", "C", "C", "C", "C", "C", "C", "C", "C", "C", "C", "C", "C", "C", "C", "C", "C", "C", "C", "C", "C", "C", "C", "C", "C", "C", "C", "C", "C", "C", "C", "C", "C", "C", "C", "C", "C", "C", "C", "C", "C", "C", "C", "C", "C", "C", "C", "C", "C", "C", "C", "C", "C", "C", "C", "C", "C", "C", "C", "C", "C", "C", "C", "C", "C", "C", "C", "C", "C", "C", "C", "C", "C", "C", "C", "C", "C", "C", "C", "C", "C", "C", "C", "C", "C", "C", "C", "C", "C", "C", "C", "C", "C", "C", "C", "C", "C", "C", "C", "C", "C", "C", "C", "C", "Lu", "Lu", "Lu", "Lu", "Lu", "Lu", "Lu", "Lu", "Lu", "Lu", "Lu", "Lu", "Lu", "Lu", "Lu", "Lu"], "cartesian_positions_angstrom": [[-5.011, 2.936, -15.435], [-4.395, -0.434, -15.383], [-2.429, 5.168, -15.37], [-1.975, 1.87, -15.393], [-3.946, 1.239, -12.526], [-2.859, -1.803, -12.515], [-0.723, 0.652, -12.508], [-1.263, 3.647, -12.302], [-2.512, -0.004, -10.594], [-5.01, 0.001, -10.534], [-1.265, 2.157, -10.534], [-2.532, 4.371, -10.531], [-3.824, -2.201, -10.511], [-3.771, 2.222, -10.506], [-6.246, 2.142, -10.51], [-2.528, -1.456, -10.066], [-1.249, 0.708, -10.068], [-3.762, 0.728, -10.069], [-2.525, 2.905, -10.037], [-5.037, -1.463, -10.034], [-1.253, 5.086, -10.037], [-5.032, 2.908, -10.016], [-2.529, -1.45, -8.482], [-1.255, 0.724, -8.483], [-3.771, 0.734, -8.483], [-5.047, -1.444, -8.46], [-2.507, 2.917, -8.468], [-1.264, 5.074, -8.466], [-5.04, 2.906, -8.464], [-1.265, -0.727, -7.974], [-3.779, -0.72, -7.973], [-2.515, 1.456, -7.977], [-5.036, 1.449, -7.972], [-5.036, -2.905, -7.967], [-3.78, 3.633, -7.971], [-1.261, 3.634, -7.951], [-1.262, -0.719, -6.42], [-5.038, 1.457, -6.426], [-3.779, -0.719, -6.42], [-2.524, 1.465, -6.424], [-5.04, -2.9, -6.42], [-3.774, 3.646, -6.425], [-1.265, 3.642, -6.413], [-2.52, 0.01, -5.914], [-3.784, 2.191, -5.916], [-6.295, 2.186, -5.91], [-3.776, -2.175, -5.914], [-2.522, 4.371, -5.904], [-5.038, 0.007, -5.913], [-1.263, 2.185, -5.907], [-2.52, 0.008, -4.367], [-3.78, -2.171, -4.37], [0.002, 0.009, -4.367], [-3.778, 2.192, -4.372], [-5.032, 0.008, -4.372], [-2.516, 4.375, -4.362], [-1.262, 2.186, -4.365], [-5.038, -1.444, -3.854], [-1.252, 5.097, -3.854], [-3.778, 0.738, -3.854], [-5.036, 2.918, -3.855], [-1.258, 0.73, -3.856], [-2.519, 2.916, -3.854], [-2.522, -1.446, -3.854], [-5.036, -1.454, -2.313], [-1.259, 5.088, -2.313], [-3.777, 0.727, -2.313], [-5.036, 2.907, -2.313], [-1.259, 0.727, -2.313], [-2.518, 2.907, -2.313], [-2.518, -1.454, -2.313], [-3.777, -0.727, -1.799], [-5.036, 1.454, -1.799], [-2.518, 1.454, -1.799], [-3.777, 3.634, -1.799], [-5.036, -2.907, -1.799], [-1.259, 3.634, -1.799], [-1.259, -0.727, -1.799], [-3.777, -0.727, -0.257], [-5.036, 1.454, -0.257], [-2.518, 1.454, -0.257], [-3.777, 3.634, -0.257], [-5.036, -2.907, -0.257], [-1.259, 3.634, -0.257], [-1.259, -0.727, -0.257], [-2.518, 0.0, 0.257], [-3.777, 2.18, 0.257], [-1.259, 2.18, 0.257], [-2.518, 4.361, 0.257], [-3.777, -2.18, 0.257], [-5.036, 0.0, 0.257], [-1.259, 6.541, 0.257], [-2.518, 0.0, 1.799], [-3.777, 2.18, 1.799], [-1.259, 2.18, 1.799], [-2.518, 4.361, 1.799], [-3.777, -2.18, 1.799], [-5.036, 0.0, 1.799], [-1.259, 6.541, 1.799], [-1.259, 0.727, 2.313], [-2.518, 2.907, 2.313], [-5.036, -1.454, 2.313], [-1.259, 5.088, 2.313], [-2.518, -1.454, 2.313], [-3.777, 0.727, 2.313], [-5.036, 2.907, 2.313], [-1.261, 0.727, 3.854], [-2.516, 2.907, 3.856], [-5.038, -1.456, 3.85], [-1.261, 5.088, 3.858], [-2.514, -1.454, 3.852], [-3.779, 0.728, 3.852], [-5.034, 2.908, 3.859], [-3.777, -0.729, 4.357], [-1.257, 3.632, 4.366], [-2.519, 1.454, 4.366], [-5.035, 1.452, 4.367], [-3.772, 3.635, 4.367], [-5.039, -2.905, 4.368], [-1.26, -0.726, 4.366], [-3.782, -0.729, 5.899], [-5.04, 1.456, 5.914], [-5.044, -2.909, 5.914], [-1.264, -0.73, 5.911], [-1.26, 3.632, 5.919], [-3.777, 3.637, 5.92], [-2.529, 1.45, 5.92], [-0.007, -0.001, 6.408], [-5.03, -0.005, 6.413], [-3.784, -2.172, 6.415], [-2.532, -0.01, 6.414], [-1.271, 2.174, 6.425], [-3.784, 2.188, 6.436], [-2.511, 4.36, 6.432], [-0.0, -0.009, 7.961], [-5.033, 0.004, 7.986], [-2.508, -0.008, 7.984], [-3.782, -2.188, 7.987], [-3.782, 2.187, 8.019], [-1.271, 2.172, 8.013], [-2.507, 4.355, 8.015], [-1.262, 0.676, 8.452], [-1.212, 5.101, 8.459], [-5.08, 2.934, 8.457], [-5.059, -1.462, 8.482], [-2.503, -1.474, 8.48], [-3.768, 0.74, 8.483], [-2.521, 2.902, 8.541], [-3.766, -0.744, 10.249], [-1.08, 1.664, 10.469], [-2.17, 4.706, 10.466], [-4.304, 2.251, 10.455], [-5.652, -1.008, 13.329], [-3.042, 1.053, 13.337], [-2.588, -2.253, 13.319], [-5.045, -4.38, 13.381], [-1.914, 4.779, 16.107], [-4.384, 2.523, 16.131], [-1.206, 1.543, 16.159], [-3.737, -0.684, 16.167], [-5.671, -1.072, 18.979], [-3.104, 1.034, 19.002], [-5.058, -4.404, 18.943], [-2.554, -2.271, 18.949]]}}, {"contact_face": "(10-10)", "contact_strains_percent": [5.5, -5.3], "area_angstrom2": 38.4, "formula": "C126Lu20", "electron_barrier_eV": 3.95, "hole_barrier_eV": 1.35, "interface_energy_J_per_m2": 1.84, "k_mesh": [6, 6, 1], "largest_force_eV_per_angstrom": 0.178, "relaxation_settled": true, "thickest_mixed_layer_angstrom": 0.0, "contact_atoms": 20, "contact_atoms_over_3.6_angstrom_from_the_semiconductors": 12, "structure_from_the_learned_potential": {"lattice_angstrom": [[-1.259, 6.541, 0.0], [-5.035, -4.361, 0.0], [2.117, -0.364, 32.486]], "species": ["Lu", "Lu", "Lu", "Lu", "Lu", "Lu", "C", "C", "C", "C", "C", "C", "C", "C", "C", "C", "C", "C", "C", "C", "C", "C", "C", "C", "C", "C", "C", "C", "C", "C", "C", "C", "C", "C", "C", "C", "C", "C", "C", "C", "C", "C", "C", "C", "C", "C", "C", "C", "C", "C", "C", "C", "C", "C", "C", "C", "C", "C", "C", "C", "C", "C", "C", "C", "C", "C", "C", "C", "C", "C", "C", "C", "C", "C", "C", "C", "C", "C", "C", "C", "C", "C", "C", "C", "C", "C", "C", "C", "C", "C", "C", "C", "C", "C", "C", "C", "C", "C", "C", "C", "C", "C", "C", "C", "C", "C", "C", "C", "C", "C", "C", "C", "C", "C", "C", "C", "C", "C", "C", "C", "C", "C", "C", "C", "C", "C", "C", "C", "C", "C", "C", "C", "Lu", "Lu", "Lu", "Lu", "Lu", "Lu", "Lu", "Lu", "Lu", "Lu", "Lu", "Lu", "Lu", "Lu"], "cartesian_positions_angstrom": [[-5.716, 0.254, -13.141], [-3.293, 2.577, -13.139], [-4.164, -1.124, -10.551], [-1.985, 1.304, -10.534], [-5.183, 1.992, -10.486], [-2.517, 4.366, -10.342], [-3.78, 0.73, -8.542], [-2.525, 2.886, -8.486], [-2.541, -1.442, -8.488], [-1.238, 5.099, -8.479], [-1.231, 0.71, -8.456], [-5.066, -1.466, -8.458], [-5.032, 2.949, -8.444], [-2.513, 1.445, -8.013], [-3.787, -0.723, -8.018], [-5.03, 1.468, -8.007], [-1.258, -0.723, -7.996], [-3.78, 3.64, -7.99], [-1.261, 3.627, -7.996], [-5.036, -2.906, -7.977], [-5.034, 1.455, -6.429], [-2.526, 1.451, -6.427], [-3.784, -0.719, -6.431], [-1.267, -0.734, -6.42], [-3.774, 3.641, -6.418], [-1.268, 3.644, -6.42], [-5.039, -2.908, -6.411], [-3.782, 2.184, -5.922], [-2.522, 0.002, -5.921], [-5.04, 0.001, -5.914], [-3.776, -2.172, -5.911], [-1.267, 2.183, -5.911], [-2.524, 4.36, -5.905], [-6.302, 2.177, -5.91], [-3.777, 2.182, -4.376], [-2.52, 0.004, -4.375], [-3.776, -2.174, -4.367], [-5.039, 0.0, -4.369], [-1.266, 2.177, -4.369], [-2.525, 4.364, -4.365], [-1.26, 6.538, -4.372], [-5.042, -1.455, -3.859], [-1.261, 5.092, -3.855], [-3.781, 0.729, -3.859], [-5.04, 2.904, -3.863], [-1.257, 0.724, -3.859], [-2.518, 2.909, -3.856], [-2.522, -1.446, -3.852], [-5.036, -1.454, -2.313], [-1.259, 5.088, -2.313], [-3.777, 0.727, -2.313], [-5.036, 2.907, -2.313], [-1.259, 0.727, -2.313], [-2.518, 2.907, -2.313], [-2.518, -1.454, -2.313], [-3.777, -0.727, -1.799], [-5.036, 1.454, -1.799], [-2.518, 1.454, -1.799], [-3.777, 3.634, -1.799], [-5.036, -2.907, -1.799], [-1.259, 3.634, -1.799], [-1.259, -0.727, -1.799], [-3.777, -0.727, -0.257], [-5.036, 1.454, -0.257], [-2.518, 1.454, -0.257], [-3.777, 3.634, -0.257], [-5.036, -2.907, -0.257], [-1.259, 3.634, -0.257], [-1.259, -0.727, -0.257], [-2.518, 0.0, 0.257], [-3.777, 2.18, 0.257], [-1.259, 2.18, 0.257], [-2.518, 4.361, 0.257], [-3.777, -2.18, 0.257], [-5.036, 0.0, 0.257], [-1.259, 6.541, 0.257], [-2.518, 0.0, 1.799], [-3.777, 2.18, 1.799], [-1.259, 2.18, 1.799], [-2.518, 4.361, 1.799], [-3.777, -2.18, 1.799], [-5.036, 0.0, 1.799], [-1.259, 6.541, 1.799], [-1.259, 0.727, 2.313], [-2.518, 2.907, 2.313], [-5.036, -1.454, 2.313], [-1.259, 5.088, 2.313], [-2.518, -1.454, 2.313], [-3.777, 0.727, 2.313], [-5.036, 2.907, 2.313], [-1.253, 0.727, 3.863], [-2.52, 2.908, 3.857], [-5.039, -1.454, 3.858], [-1.265, 5.088, 3.859], [-2.518, -1.452, 3.861], [-3.774, 0.727, 3.849], [-5.034, 2.91, 3.85], [-5.028, -2.906, 4.371], [-1.263, -0.726, 4.369], [-3.779, -0.725, 4.368], [-1.262, 3.635, 4.369], [-3.779, 3.634, 4.37], [-5.035, 1.456, 4.356], [-2.521, 1.454, 4.37], [-5.038, -2.905, 5.912], [-1.259, 3.634, 5.909], [-3.783, 3.633, 5.917], [-3.778, -0.721, 5.917], [-1.259, -0.723, 5.919], [-2.522, 1.455, 5.914], [-5.038, 1.452, 5.896], [-1.262, 2.177, 6.408], [-5.04, 0.012, 6.412], [0.012, -0.004, 6.417], [-2.528, 4.36, 6.428], [-3.777, -2.169, 6.425], [-2.514, 0.002, 6.432], [-3.793, 2.175, 6.41], [-1.264, 2.183, 7.97], [-5.038, 0.002, 7.987], [-0.005, -0.001, 7.991], [-3.78, 2.181, 7.985], [-2.523, 4.358, 8.008], [-3.787, -2.172, 8.012], [-2.51, 0.001, 8.02], [-2.527, 2.874, 8.438], [-1.231, 0.743, 8.45], [-5.068, -1.432, 8.452], [-1.276, 5.074, 8.478], [-5.042, 2.932, 8.482], [-3.759, 0.717, 8.483], [-2.521, -1.454, 8.535], [-5.034, 1.463, 10.345], [-2.366, 3.829, 10.488], [-4.305, -2.012, 10.542], [-2.124, 0.404, 10.553], [-4.24, 3.256, 13.143], [-1.815, 5.576, 13.144], [-3.718, -0.007, 13.578], [-1.164, 2.222, 13.589], [-3.012, 4.374, 15.948], [-5.53, 2.192, 15.922], [-4.92, -1.09, 16.57], [-2.402, 1.087, 16.543], [-4.249, 3.247, 18.902], [-1.693, 5.476, 18.914]]}, "structure_relaxed_in_r2scan": {"lattice_angstrom": [[-1.259, 6.541, 0.0], [-5.035, -4.361, 0.0], [2.66, -0.723, 32.558]], "species": ["Lu", "Lu", "Lu", "Lu", "Lu", "Lu", "C", "C", "C", "C", "C", "C", "C", "C", "C", "C", "C", "C", "C", "C", "C", "C", "C", "C", "C", "C", "C", "C", "C", "C", "C", "C", "C", "C", "C", "C", "C", "C", "C", "C", "C", "C", "C", "C", "C", "C", "C", "C", "C", "C", "C", "C", "C", "C", "C", "C", "C", "C", "C", "C", "C", "C", "C", "C", "C", "C", "C", "C", "C", "C", "C", "C", "C", "C", "C", "C", "C", "C", "C", "C", "C", "C", "C", "C", "C", "C", "C", "C", "C", "C", "C", "C", "C", "C", "C", "C", "C", "C", "C", "C", "C", "C", "C", "C", "C", "C", "C", "C", "C", "C", "C", "C", "C", "C", "C", "C", "C", "C", "C", "C", "C", "C", "C", "C", "C", "C", "C", "C", "C", "C", "C", "C", "Lu", "Lu", "Lu", "Lu", "Lu", "Lu", "Lu", "Lu", "Lu", "Lu", "Lu", "Lu", "Lu", "Lu"], "cartesian_positions_angstrom": [[-5.836, 0.227, -13.155], [-3.556, 2.685, -13.129], [-4.193, -1.084, -10.534], [-2.132, 1.373, -10.461], [-5.367, 2.01, -10.429], [-2.579, 4.376, -10.228], [-3.784, 0.727, -8.531], [-2.52, 2.884, -8.472], [-2.551, -1.434, -8.469], [-1.238, 5.087, -8.467], [-1.214, 0.694, -8.461], [-5.07, -1.478, -8.456], [-5.022, 2.948, -8.425], [-2.514, 1.436, -8.017], [-3.797, -0.724, -8.004], [-5.025, 1.461, -8.004], [-1.257, -0.73, -7.986], [-3.779, 3.636, -7.98], [-1.256, 3.621, -7.988], [-5.032, -2.91, -7.964], [-5.034, 1.46, -6.419], [-2.511, 1.449, -6.426], [-3.783, -0.725, -6.423], [-1.26, -0.736, -6.414], [-3.767, 3.64, -6.412], [-1.264, 3.638, -6.414], [-5.033, -2.907, -6.407], [-3.772, 2.18, -5.923], [-2.519, -0.0, -5.923], [-5.036, 0.002, -5.922], [-3.774, -2.179, -5.909], [-1.255, 2.18, -5.913], [-2.516, 4.36, -5.903], [-6.296, 2.181, -5.913], [-3.774, 2.181, -4.369], [-2.517, 0.001, -4.369], [-3.774, -2.176, -4.363], [-5.035, 0.0, -4.369], [-1.262, 2.18, -4.364], [-2.515, 4.362, -4.36], [-1.257, 6.54, -4.366], [-5.035, -1.454, -3.856], [-1.255, 5.089, -3.852], [-3.776, 0.727, -3.857], [-5.034, 2.908, -3.857], [-1.257, 0.727, -3.856], [-2.517, 2.908, -3.853], [-2.515, -1.452, -3.852], [-5.036, -1.454, -2.313], [-1.259, 5.088, -2.313], [-3.777, 0.727, -2.313], [-5.036, 2.907, -2.313], [-1.259, 0.727, -2.313], [-2.518, 2.907, -2.313], [-2.518, -1.454, -2.313], [-3.777, -0.727, -1.799], [-5.036, 1.454, -1.799], [-2.518, 1.454, -1.799], [-3.777, 3.634, -1.799], [-5.036, -2.907, -1.799], [-1.259, 3.634, -1.799], [-1.259, -0.727, -1.799], [-3.777, -0.727, -0.257], [-5.036, 1.454, -0.257], [-2.518, 1.454, -0.257], [-3.777, 3.634, -0.257], [-5.036, -2.907, -0.257], [-1.259, 3.634, -0.257], [-1.259, -0.727, -0.257], [-2.518, 0.0, 0.257], [-3.777, 2.18, 0.257], [-1.259, 2.18, 0.257], [-2.518, 4.361, 0.257], [-3.777, -2.18, 0.257], [-5.036, 0.0, 0.257], [-1.259, 6.541, 0.257], [-2.518, 0.0, 1.799], [-3.777, 2.18, 1.799], [-1.259, 2.18, 1.799], [-2.518, 4.361, 1.799], [-3.777, -2.18, 1.799], [-5.036, 0.0, 1.799], [-1.259, 6.541, 1.799], [-1.259, 0.727, 2.313], [-2.518, 2.907, 2.313], [-5.036, -1.454, 2.313], [-1.259, 5.088, 2.313], [-2.518, -1.454, 2.313], [-3.777, 0.727, 2.313], [-5.036, 2.907, 2.313], [-1.258, 0.728, 3.857], [-2.516, 2.91, 3.858], [-5.031, -1.453, 3.857], [-1.259, 5.089, 3.853], [-2.519, -1.453, 3.858], [-3.774, 0.729, 3.853], [-5.034, 2.91, 3.853], [-5.031, -2.907, 4.366], [-1.259, -0.727, 4.365], [-3.775, -0.722, 4.369], [-1.255, 3.636, 4.366], [-3.777, 3.635, 4.371], [-5.034, 1.455, 4.36], [-2.517, 1.454, 4.368], [-5.034, -2.908, 5.915], [-1.258, 3.638, 5.913], [-3.781, 3.634, 5.925], [-3.774, -0.723, 5.922], [-1.258, -0.727, 5.917], [-2.515, 1.454, 5.915], [-5.035, 1.454, 5.902], [-1.255, 2.184, 6.406], [-5.034, 0.01, 6.415], [0.008, -0.006, 6.415], [-2.52, 4.358, 6.422], [-3.781, -2.172, 6.427], [-2.51, -0.001, 6.425], [-3.785, 2.174, 6.413], [-1.258, 2.179, 7.963], [-5.033, -0.002, 7.988], [0.002, 0.006, 7.988], [-3.771, 2.176, 7.982], [-2.523, 4.348, 8.007], [-3.778, -2.168, 8.016], [-2.495, -0.006, 8.007], [-2.526, 2.86, 8.433], [-1.217, 0.745, 8.454], [-5.074, -1.426, 8.461], [-1.275, 5.081, 8.465], [-5.031, 2.929, 8.472], [-3.743, 0.706, 8.471], [-2.509, -1.457, 8.532], [-4.994, 1.446, 10.229], [-2.232, 3.835, 10.44], [-4.187, -2.094, 10.474], [-2.133, 0.388, 10.511], [-4.066, 3.203, 13.17], [-1.762, 5.665, 13.112], [-3.68, 0.005, 13.538], [-1.034, 2.22, 13.648], [-2.811, 4.34, 16.042], [-5.444, 2.224, 15.981], [-4.742, -1.155, 16.625], [-2.337, 1.107, 16.538], [-3.936, 2.952, 18.959], [-1.259, 5.147, 19.045]]}}], "run_times": ["structure search with the learned potential PET-MAD, 2 runs (146 to 164 atoms): 901 to 996 s each on 16 vCPUs (AMD EPYC).", "r²SCAN relaxation in our DFT code, 2 runs (146 to 164 atoms): 214 to 268 s each on 16 vCPUs (AMD EPYC).", "r²SCAN single point in our DFT code, 2 runs (146 to 164 atoms): 204 to 578 s each on 16 vCPUs (AMD EPYC)."]}